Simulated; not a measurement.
{"formula": "Ba2TiVO6", "space_group": "I4/mmm", "property": "Bader charges", "method": {"name": "r²SCAN+U (U = 1.4 eV on Ti and 1 eV on V), with Bader's analysis of the density", "program": "our DFT code", "known_error": "In our tests on over 100 crystals, our DFT code's and VASP's mean charges of an element differed by 0.01 e in the median, and by about 0.3 e at most, in perchlorates, where our DFT code's match a calculation with all the electrons."}, "notes": ["A Bader charge is not an oxidation state: in a salt it's usually smaller, and in an alloy it also counts how the atoms share the space.", "Our own script averages the atoms' charges, and gives any maximum of the density on a bond between two like atoms of a non-metal or metalloid to those atoms.", "The remaining notes are on the crystal's structure and ground state.", "r²SCAN+U can choose the wrong magnetic order, or give one to a crystal that really has none.", "A U can give moments to a compound with one d electron that really has none, as it does the metal SrVO₃, and VO₂, whose ions really pair."], "caution": "The crystal's structure or ground state is in some doubt; see the notes after the results.", "values": {"mean_charges_e": {"Ba": 1.58, "Ti": 2.34, "V": 2.2, "O": -1.28}, "mean_basin_volumes_Å3": {"Ba": 20.0, "Ti": 7.0, "V": 7.1, "O": 12.0}}, "structure": {"cell": {"a": 5.67, "c": 7.851}, "sites": [["Ba", "4d", 0, 0.5, 0.25], ["Ti", "2a", 0, 0, 0], ["V", "2b", 0, 0, 0.5], ["O", "4e", 0, 0, 0.263], ["O", "8h", 0.2454, 0.2454, 0]], "relaxed_in": "r²SCAN+U (U = 1.4 eV on Ti and 1 eV on V)", "starting_structure": "a calculated one from the Alexandria database"}, "ground_state": {"method": "r²SCAN+U", "program": "our DFT code", "energy_above_hull_meV_per_atom": 46, "magnetic_order": "antiferromagnetic"}, "notes_on_the_results": {"notes": ["The remaining notes are on the crystal's structure and ground state.", "The lowest calculated mixture of competing phases rests on the fitted energy of V, with which that metal's compounds are usually off by 0.1 eV for each of its atoms, and seldom by over 0.3. Alloys and other metal-rich compounds of V are left out in r²SCAN+U, and one of them might lower the mixture."]}, "run_times": {"this_property": ["Our DFT code, r²SCAN+U single point with Bader charges (20 atoms, 192 k-points, spin-polarised): 28 s on 16 vCPUs (AMD EPYC)."]}}